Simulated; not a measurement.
{"formula": "C6H7BrN2O3Pb", "space_group": "P2_1/c", "property": "surface energy and band edges", "of": {"face": "(1 0 -1)", "termination": "Br, with 2 H (out of C3H2N) at 1.06 Å, O (out of CHO) at 1.50 Å, PbH2 at 2.31 Å, H at 2.64 Å, O at 2.76 Å, CH (out of CHO) at 2.90 Å, C at 3.05 Å, C3N (out of C3H2N) at 3.40 Å, Br at 3.61 Å, C2H2O2N2 at 3.99 Å and C3H2N at 4.61 Å beneath it as cut"}, "method": {"name": "r²SCAN+rVV10 on a slab", "program": "dft"}, "notes": ["The cut isn't flat, but goes round some atoms.", "The slab is bare and stoichiometric. A learned potential (PET-OMat) chose its cut and starting positions, from which r²SCAN+rVV10 relaxed it, with its middle held.", "The values leave out spin–orbit coupling.", "The remaining notes are on the crystal's structure and ground state.", "The gap in r²SCAN+rVV10 is typically 20 to 30% too narrow, by our tests."], "caution": "Some of these results are doubtful; see the notes after them.", "values": {"surface_energy_J_per_m2": null, "ionisation_energy_eV": null, "electron_affinity_eV": null}, "structure": {"cell": {"a": 7.499, "b": 6.69, "c": 18.807, "beta": 96.97}, "sites": [["Pb", "4e", 0.2022, 0.2328, 0.2174], ["C", "4e", 0.038, 0.0861, 0.8611], ["C", "4e", 0.132, 0.2306, 0.393], ["C", "4e", 0.1467, 0.1944, 0.4662], ["C", "4e", 0.2732, 0.5665, 0.877], ["C", "4e", 0.2844, 0.6065, 0.9505], ["C", "4e", 0.3624, 0.7054, 0.4829], ["O", "4e", 0.0187, 0.0704, 0.7929], ["O", "4e", 0.0185, 0.039, 0.0981], ["O", "4e", 0.2337, 0.5459, 0.1387], ["N", "4e", 0.1979, 0.1002, 0.3492], ["N", "4e", 0.2223, 0.0276, 0.4943], ["H", "4e", 0.0954, 0.1992, 1.0023], ["H", "4e", 0.237, -0.0262, 0.5867], ["H", "4e", 0.2574, 0.6191, 0.5047], ["H", "4e", 0.3263, 0.6711, 0.8406], ["H", "4e", 0.3149, 0.6554, 0.1542], ["H", "4e", 0.4208, 0.6147, 0.4436], ["H", "4e", 0.4647, 0.7384, 0.5279], ["Br", "4e", 0.491, 0.5616, 0.6885]], "relaxed_in": "r²SCAN+rVV10", "starting_structure": "a measured one from the Crystallography Open Database", "slab": {"atoms": 160, "thickness_A": 14.4, "surface_cell": {"a": 6.69, "b": 19.38, "gamma": 90.0}}}, "ground_state": {"method": "r²SCAN+rVV10", "program": "dft", "energy_above_hull_meV_per_atom": 172, "magnetic_order": "none"}, "notes_on_the_results": {"notes": ["More than 3.5 Å below the face, neighbouring atoms move 0.5 Å against each other as the slab relaxes, so it may no longer be a piece of this crystal. So its figures are unreliable, and none is given as a value.", "The cut breaks 3.1 Pb–Br (3.05 Å) bonds per nm², besides 1.5 H···N (1.76 Å) hydrogen bonds, for the two new faces together.", "The remaining notes are on the crystal's structure and ground state.", "The crystal's relaxation moved far from the starting structure."], "on_the_method": {"known_error": "None applies, since it gives no value."}}, "run_times": {"this_property": ["The learned potential PET-OMat, first guess at the structure, which DFT may not use (80 atoms): 21 s on 4 vCPUs (Intel Xeon).", "The learned potential PET-OMat, screening and relaxations of candidate slabs, 5 runs: from 8 s (at most 128 atoms) to 32 min (at most 200 atoms, 7 faces) on 16 vCPUs (AMD EPYC), summing to 51 min.", "r²SCAN+rVV10 relaxation in a fixed cell, 5 runs (cell with vacuum): from 58 s (80 atoms, 9 k-points, 14 steps) to 3.6 min (160 atoms, 9 k-points, 8 steps) on 16 vCPUs, summing to 11 min.", "r²SCAN+rVV10 single point, 10 runs: from 8 s (80 atoms, 18 k-points) to 73 s (160 atoms, 9 k-points, cell with vacuum) on 16 vCPUs, summing to 5.8 min.", "r²SCAN+rVV10 single point with band energies, 4 runs: from 11 s (80 atoms, 9 k-points, bands at 1 k-point) to 2.5 min (240 atoms, 6 k-points, bands at 10 k-points, cell with vacuum) on 16 vCPUs, summing to 4.1 min.", "HSE06 single point with band energies (80 atoms, 9 k-points, bands at 1 k-point): 52 s on 32 vCPUs (AMD EPYC).", "HSE06 single point, 2 runs (cell with vacuum): 62 s (80 atoms, 4 k-points) and 1.9 min (160 atoms, 2 k-points) on 16 vCPUs.", "Together these used 20 vCPU-hours.", "These runs were for 3 cuts of its faces together."]}}